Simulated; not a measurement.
{"material": "amorphous SiO₂/largely crystalline HfO₂ with an oxide layer of 75% Sr and 25% La", "family": "dipole layers between amorphous silica and largely crystalline hafnia", "design": {"dopant": "La", "codopant": "Sr", "share": 75}, "added_cations_1e14_per_cm2": {"La": 1.81, "Sr": 5.44}, "method": "Learned potentials made this structure. NEP89 quenched the two films, and PET-MAD relaxed them, and then, with every mass set to 25 u, melted the middle of the stack at 5000 K, held it at 3200 K for 4.5 ps, cooled it to 1400 K in 9 ps and then to 100 K, and relaxed it. r²SCAN at 500 eV (PAW, Γ point, dipole correction) then relaxed it for up to 12 steps, towards 0.12 eV/Å. Atoms tagged 0 stayed where the potentials put them, and those tagged 2 moved as one body. The undoped stacks' and crystalline oxides' values were calculated beforehand in the DFT code, with the same PAW files. A threshold shift is the vacuum step of a blank, which is the same stack with a layer of HfO₂, less this stack's.", "check_against_measurements": "This method missed its check: for six elements, differences between mean shifts were 0.32 V off, where 0.25 was allowed and predicting no change gives 0.44. That supports a large change's direction, and not its size. The other quantities are unchecked. Measured with Sr alone, in other stacks: the most negative of five caps of unknown dose (Kirsch et al., Applied Physics Letters, 2008), whose shifts were 0.25 to 0.6 V in size (Sivasubramani et al., VLSI Symposium 2007).", "limits": "There is no silicon channel, gate metal or fixed charge, and the layer was put at the interface by hand. The potentials have no explicit long-range electrostatics. PET-MAD's energies favour large dipoles more than r²SCAN's do, so it probably exaggerates differences between layers. The slab's free faces can set its gap. The melt's height is fixed by an assumed volume for each oxide, which the added thickness mostly repeats.", "note": "This is one small glass. Its step scatters from glass to glass by 0.6 to 1.2 V, depending on the layer, so only the mean of many is a prediction. A state's shares are as the DFT code divides it among the atoms, and another division would give other shares.", "zero_of_the_shifts": "The blank only adds HfO₂ to HfO₂, which should shift nothing, yet its vacuum step lies 0.26 ± 0.05 V from that of the stack with no layer, for an unknown cause. So the zero of these shifts is unsure by about that much, and those from the blank were mostly more negative than the measured ones.", "threshold_shift_of_all_cells_V": {"mean": -1.017, "standard_error": 0.077, "cells": 128, "mean_from_the_stack_with_no_layer": -0.752}, "r2SCAN": {"vacuum_step_hafnia_less_silica_eV": -0.56, "slab_gap_eV": 3.602, "highest_filled_state_shares": {"Si": 0.0, "O": 0.93, "Hf": 0.05, "Sr": 0.01, "La": 0.0}, "lowest_empty_state_shares": {"Si": 0.0, "O": 0.44, "Hf": 0.52, "Sr": 0.01, "La": 0.02}, "threshold_shift_V": -1.462, "largest_force_left_eV_per_angstrom": 0.091, "dopants": {"La": {"effective_coordination_number": 5.11, "oxygen_bond_angstrom": 2.383, "share_of_its_oxygens_on_Si": 0.45, "share_of_its_oxygens_on_Hf": 0.55}, "Sr": {"effective_coordination_number": 5.44, "oxygen_bond_angstrom": 2.513, "share_of_its_oxygens_on_Si": 0.37, "share_of_its_oxygens_on_Hf": 0.63}}, "Si_O_Si_bridges": 44, "oxygens_on_one_Si": 8, "O_O_bonds": 0}, "structure_from_the_learned_potentials": {"cell_angstrom": [10.5, 10.5, 29.0], "elements": "Si O O Si O O Si O O O O O O O O O O O Si Si O Si O O O O Si Si O O Si O O Si Si O Si O Si Si O O O O Si Si O O O O O O O Si Si O O O Si Si Si O O Si O O O Si O O O Si O Hf Hf O Hf O O O Hf O O Hf O O O O O O Hf Hf Hf O O O O Hf O Hf Hf O O Hf Hf O O Hf O Hf Hf O Hf O Hf O Hf O O O O O Hf O O Hf O O O Hf O O O O O O O O O O O Hf O Hf O Sr La O O Sr O O La Sr O O Sr O Sr Sr O", "tags": "11011001011100100110111101100100010001010000011110010010001101101000101011122212211221222112121122221112122112222112111122112212112121122122111211111111111111111", "positions_angstrom": [[4.727, 10.434, 11.435], [3.768, 6.482, 9.798], [6.627, 9.704, 5.327], [0.015, 0.797, 11.152], [8.174, 5.934, 11.983], [6.718, 4.893, 7.521], [4.509, 2.993, 8.234], [5.911, 2.856, 9.048], [7.6, 8.615, 7.619], [1.795, 2.352, 13.705], [5.579, 6.273, 11.779], [7.589, 9.837, 9.877], [5.556, 5.339, 5.184], [1.045, 4.351, 5.844], [4.255, 10.023, 9.892], [8.348, 3.036, 8.184], [1.243, 9.675, 5.458], [7.08, 4.692, 10.168], [1.421, 6.292, 11.012], [0.204, 8.68, 6.234], [4.84, 9.174, 12.372], [7.704, 10.499, 11.359], [3.766, 1.139, 12.045], [1.253, 7.626, 10.111], [4.457, 6.346, 7.303], [8.89, 1.134, 11.256], [4.067, 5.804, 11.28], [7.862, 9.688, 6.404], [9.864, 2.401, 6.147], [1.536, 4.882, 10.172], [4.021, 10.445, 8.344], [7.293, 3.114, 5.736], [2.915, 6.08, 5.21], [0.611, 3.55, 9.795], [3.371, 5.82, 8.366], [4.822, 3.277, 6.654], [7.117, 3.914, 8.765], [0.234, 10.126, 10.036], [1.555, 5.878, 6.1], [6.956, 6.133, 10.924], [3.652, 4.265, 8.783], [3.831, 10.454, 5.223], [1.917, 5.953, 7.681], [3.85, 1.557, 8.433], [6.113, 4.17, 6.182], [3.249, 1.641, 13.571], [6.871, 7.272, 9.809], [9.709, 4.18, 10.495], [6.212, 0.729, 11.424], [1.891, 1.73, 6.076], [5.171, 9.845, 7.362], [0.772, 2.15, 10.593], [8.015, 0.734, 6.892], [0.844, 2.901, 6.581], [9.529, 4.976, 11.94], [9.223, 9.119, 5.726], [2.683, 10.059, 7.508], [0.941, 3.118, 8.194], [0.191, 8.656, 9.418], [7.82, 8.42, 9.195], [2.395, 0.167, 6.021], [2.732, 6.523, 12.031], [9.614, 4.029, 13.239], [8.362, 2.306, 6.713], [0.234, 6.071, 12.083], [4.749, 7.971, 5.304], [0.517, 7.113, 5.843], [4.431, 6.442, 5.689], [9.289, 7.871, 9.604], [0.293, 8.938, 7.841], [0.543, 0.188, 12.516], [5.069, 9.499, 5.763], [7.205, 6.869, 18.805], [6.323, 2.205, 19.44], [8.385, 10.424, 17.01], [3.678, 9.167, 21.997], [4.795, 7.419, 22.286], [6.16, 0.416, 23.758], [10.066, 3.969, 20.145], [3.676, 5.672, 21.997], [4.793, 0.418, 22.283], [10.241, 6.33, 17.613], [8.441, 8.259, 16.207], [7.458, 9.161, 23.386], [3.678, 2.17, 21.995], [5.333, 8.888, 17.961], [8.928, 5.665, 21.998], [6.204, 2.162, 21.8], [8.602, 0.412, 23.808], [0.89, 8.631, 15.016], [4.457, 7.357, 16.802], [2.21, 9.166, 23.39], [0.462, 5.864, 19.44], [3.354, 3.919, 23.81], [2.416, 1.771, 18.913], [7.118, 4.02, 19.117], [8.602, 3.91, 23.807], [4.792, 3.92, 22.283], [8.607, 7.413, 23.814], [7.455, 2.161, 23.384], [1.262, 7.888, 16.783], [6.257, 6.46, 16.117], [8.371, 4.667, 16.168], [2.207, 2.168, 23.385], [3.468, 3.583, 18.334], [0.911, 3.918, 23.759], [8.929, 9.161, 21.997], [10.185, 9.093, 19.429], [4.77, 3.796, 20.177], [10.046, 7.413, 22.289], [10.042, 3.913, 22.284], [0.958, 9.156, 21.806], [7.458, 5.662, 23.386], [10.475, 9.613, 17.521], [6.366, 8.908, 19.609], [3.359, 7.42, 23.816], [8.124, 6.518, 17.052], [5.039, 7.453, 20.223], [3.168, 3.691, 16.467], [9.736, 7.291, 20.265], [6.206, 9.159, 21.802], [6.166, 7.413, 23.76], [0.786, 2.382, 19.788], [8.255, 9.305, 18.938], [6.161, 3.916, 23.758], [2.207, 5.668, 23.389], [10.414, 0.524, 20.099], [0.954, 2.162, 21.802], [5.081, 2.309, 17.908], [8.798, 3.248, 14.923], [6.205, 5.663, 21.801], [9.339, 1.481, 15.856], [0.955, 5.662, 21.804], [7.621, 1.222, 18.319], [7.087, 3.006, 14.264], [3.353, 0.419, 23.808], [8.927, 2.16, 21.994], [4.756, 8.424, 15.177], [0.916, 7.412, 23.765], [0.912, 0.418, 23.759], [5.31, 0.247, 20.089], [5.91, 5.515, 19.628], [1.384, 7.769, 19.061], [10.043, 0.412, 22.284], [6.924, 10.393, 15.73], [5.84, 3.002, 12.192], [0.666, 0.378, 14.718], [3.953, 4.304, 11.706], [4.577, 5.491, 18.094], [2.521, 4.506, 14.356], [2.684, 6.605, 16.012], [4.372, 2.662, 14.133], [6.848, 8.527, 14.326], [3.09, 9.654, 19.429], [7.942, 9.502, 12.562], [2.91, 8.932, 17.174], [4.629, 0.274, 16.367], [3.082, 0.293, 14.482], [5.717, 3.921, 16.047], [2.946, 8.476, 13.662], [1.794, 4.332, 19.187]]}, "structure_after_r2SCAN": {"cell_angstrom": [10.5, 10.5, 29.0], "elements": "Si O O Si O O Si O O O O O O O O O O O Si Si O Si O O O O Si Si O O Si O O Si Si O Si O Si Si O O O O Si Si O O O O O O O Si Si O O O Si Si Si O O Si O O O Si O O O Si O Hf Hf O Hf O O O Hf O O Hf O O O O O O Hf Hf Hf O O O O Hf O Hf Hf O O Hf Hf O O Hf O Hf Hf O Hf O Hf O Hf O O O O O Hf O O Hf O O O Hf O O O O O O O O O O O Hf O Hf O Sr La O O Sr O O La Sr O O Sr O Sr Sr O", "tags": "11011001011100100110111101100100010001010000011110010010001101101000101011122212211221222112121122221112122112222112111122112212112121122122111211111111111111111", "positions_angstrom": [[4.663, 10.464, 11.382], [3.758, 6.528, 9.769], [6.627, 9.704, 5.327], [-0.024, 0.818, 11.164], [8.154, 6.011, 11.932], [6.718, 4.893, 7.521], [4.509, 2.993, 8.234], [5.912, 2.857, 9.047], [7.6, 8.615, 7.619], [1.632, 2.483, 13.383], [5.554, 6.324, 11.764], [7.565, 9.946, 9.759], [5.556, 5.339, 5.184], [1.045, 4.351, 5.844], [4.227, 9.989, 9.861], [8.348, 3.036, 8.184], [1.243, 9.675, 5.458], [7.037, 4.74, 10.14], [1.394, 6.343, 10.94], [0.204, 8.68, 6.234], [4.69, 9.194, 12.302], [7.65, 10.5, 11.29], [3.683, 1.186, 11.9], [1.244, 7.698, 10.077], [4.457, 6.346, 7.303], [8.844, 1.134, 11.296], [4.035, 5.893, 11.269], [7.862, 9.688, 6.404], [9.864, 2.401, 6.147], [1.499, 4.924, 10.122], [4.021, 10.445, 8.344], [7.293, 3.114, 5.736], [2.915, 6.08, 5.21], [0.572, 3.575, 9.782], [3.371, 5.82, 8.366], [4.822, 3.277, 6.654], [7.117, 3.914, 8.765], [0.188, 10.194, 9.995], [1.555, 5.878, 6.1], [6.926, 6.183, 10.897], [3.652, 4.265, 8.783], [3.831, 10.454, 5.223], [1.917, 5.953, 7.681], [3.85, 1.557, 8.433], [6.113, 4.17, 6.182], [3.072, 1.762, 13.379], [6.83, 7.337, 9.802], [9.673, 4.243, 10.468], [6.156, 0.724, 11.386], [1.891, 1.73, 6.076], [5.171, 9.845, 7.362], [0.698, 2.187, 10.588], [8.015, 0.734, 6.892], [0.844, 2.901, 6.581], [9.496, 5.06, 11.904], [9.223, 9.119, 5.726], [2.683, 10.059, 7.508], [0.941, 3.118, 8.194], [0.154, 8.713, 9.416], [7.794, 8.476, 9.197], [2.395, 0.167, 6.021], [2.685, 6.608, 11.969], [9.612, 4.178, 13.243], [8.362, 2.306, 6.713], [0.218, 6.143, 12.024], [4.749, 7.971, 5.304], [0.517, 7.113, 5.843], [4.431, 6.442, 5.689], [9.257, 7.929, 9.629], [0.293, 8.938, 7.841], [0.549, 0.167, 12.486], [5.069, 9.499, 5.763], [6.692, 7.082, 18.566], [5.763, 2.39, 19.068], [7.962, 10.569, 16.677], [3.106, 9.371, 21.603], [4.224, 7.623, 21.892], [5.588, 0.62, 23.365], [9.509, 4.177, 19.751], [3.105, 5.876, 21.604], [4.221, 0.622, 21.89], [9.794, 6.527, 17.291], [8.021, 8.417, 15.979], [6.887, 9.365, 22.993], [3.106, 2.374, 21.602], [4.913, 9.084, 17.572], [8.356, 5.869, 21.604], [5.633, 2.366, 21.406], [8.031, 0.616, 23.415], [0.47, 8.896, 14.765], [3.949, 7.546, 16.471], [1.638, 9.37, 22.997], [0.003, 6.057, 19.133], [2.782, 4.123, 23.416], [1.826, 1.947, 18.48], [6.539, 4.215, 18.675], [8.031, 4.114, 23.414], [4.221, 4.124, 21.89], [8.036, 7.617, 23.421], [6.884, 2.365, 22.991], [0.781, 8.017, 16.47], [5.852, 6.623, 15.84], [7.991, 4.858, 16.018], [1.636, 2.372, 22.992], [2.908, 3.745, 17.931], [0.34, 4.122, 23.366], [8.358, 9.365, 21.603], [9.699, 9.286, 19.105], [4.214, 3.988, 19.792], [9.475, 7.617, 21.895], [9.471, 4.117, 21.891], [0.387, 9.36, 21.413], [6.886, 5.866, 22.993], [10.049, 9.826, 17.217], [5.866, 9.084, 19.245], [2.788, 7.624, 23.423], [7.652, 6.71, 16.843], [4.462, 7.662, 19.819], [2.545, 3.832, 16.087], [9.212, 7.474, 19.878], [5.634, 9.363, 21.409], [5.594, 7.617, 23.366], [0.224, 2.589, 19.394], [7.777, 9.5, 18.597], [5.59, 4.12, 23.364], [1.636, 5.872, 22.996], [9.845, 0.743, 19.732], [0.383, 2.366, 21.408], [4.53, 2.512, 17.536], [8.56, 3.462, 14.834], [5.634, 5.867, 21.408], [9.025, 1.674, 15.711], [0.384, 5.866, 21.41], [6.973, 1.34, 17.895], [6.917, 3.236, 14.041], [2.782, 0.623, 23.415], [8.355, 2.364, 21.6], [4.299, 8.528, 14.853], [0.344, 7.616, 23.371], [0.34, 0.622, 23.366], [4.75, 0.46, 19.706], [5.336, 5.703, 19.252], [0.91, 7.953, 18.752], [9.472, 0.616, 21.891], [6.62, 10.54, 15.275], [5.698, 3.012, 12.066], [0.508, 0.649, 14.746], [3.854, 4.396, 11.668], [4.05, 5.653, 17.687], [2.073, 4.704, 13.997], [2.182, 6.772, 15.672], [4.217, 2.711, 13.996], [6.449, 8.546, 14.064], [2.562, 9.89, 19.05], [7.83, 9.357, 12.355], [2.447, 9.065, 16.862], [4.422, 0.477, 16.077], [2.839, 0.445, 14.314], [5.37, 4.115, 15.767], [2.47, 8.744, 13.333], [1.29, 4.499, 18.888]]}, "run_times": ["melt and quench of 2 cells with the learned potential PET-MAD, 64 runs (161 atoms): 2,054 to 5,359 s each on 4 vCPUs (AMD EPYC, Intel Xeon).", "r²SCAN relaxation, 128 runs (161 atoms): 134 to 1,491 s each on 16 vCPUs (AMD EPYC, Intel Xeon).", "HSE06 single point, 4 runs (161 atoms): 350 to 534 s each on 16 vCPUs (AMD EPYC)."]}